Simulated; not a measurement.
{"formula": "Sc10Sb3Te3", "space_group": "P-62m", "property": "phonon-limited electrical resistivity", "method": {"name": "An attempt at harmonic phonons and their coupling to each spin's electrons by linear response in PBEsol, without spin–orbit coupling", "program": "dft", "known_error": "It leaves out magnons and disorder of the spins, and in our tests it gave 0.24 to 0.79 times the measured resistivities of seven magnets that are ordered at 300 K, and Fe's current a polarisation of 21%, against 77% measured in a film (arXiv:2412.20531)."}, "notes": ["It's in PBEsol since we don't run r²SCAN's linear response on magnets.", "The remaining notes are on the crystal's structure and ground state.", "r²SCAN can give a metal moments that are too large, or that the real one lacks, and can choose the wrong order."], "caution": "Some of these results are doubtful; see the notes after them.", "values": {"resistivity_300K_microohm_cm": null}, "structure": {"cell": {"a": 8.495, "c": 5.839}, "sites": [["Sc", "3f", 0.2522, 0, 0], ["Sc", "3g", 0.7471, 0, 0.5], ["Sc", "4h", "1/3", "2/3", 0.2513], ["Sb", "3f", 0.6163, 0, 0], ["Te", "3g", 0.3823, 0, 0.5]], "relaxed_in": "r²SCAN", "starting_structure": "a calculated one from the Alexandria database"}, "ground_state": {"method": "r²SCAN", "program": "dft", "energy_above_hull_meV_per_atom": 64, "magnetic_order": "antiferromagnetic"}, "notes_on_the_results": {"notes": ["No value is given. PBEsol loses or turns 70% of its moments, so the response would be of another state than the ground state's. Either state may be the real one.", "Its moments change by 100% with the smearing and k-points of the linear response, so they are too fragile for it.", "The run wasn't on the structure given, but on the one to which it relaxes again in PBEsol."]}, "run_times": {"this_property": ["PBEsol single point (32 atoms, 18 k-points, spin-polarised): 85 s on 4 vCPUs (Intel Xeon).", "PBEsol single point (32 atoms, 180 k-points, spin-polarised): 2.5 min on 16 vCPUs (AMD EPYC).", "PBEsol relaxation (32 atoms, 100 k-points, spin-polarised, 6 steps): 1.7 min on 16 vCPUs (Intel Xeon).", "PBEsol DFPT electron–phonon coupling with its ground state and Boltzmann resistivity, out of memory (32 atoms, 108 k-points, 4-point q-mesh, spin-polarised): 18 h on 60 vCPUs (Intel Xeon).", "Together these used 1103 vCPU-hours."]}}